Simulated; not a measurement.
{"formula": "C12H14Cl2O5S", "space_group": "P-1", "property": "refractive index and optical absorption", "method": {"name": "r²SCAN+rVV10 by independent particles, moved to HSE06's gap, without excitons, local fields, phonons or spin–orbit coupling", "program": "dft", "known_error": "In our tests on three crystals of molecules or rare-gas atoms the refractive index was 6 to 9% too high, partly because their relaxed cells are denser than the measured ones."}, "notes": ["Local fields, which are strong in a molecule or a molecular ion, would lower the index most along its bonds, and can halve the birefringence, though they hardly changed a carbonate's.", "The onsets rest on HSE06's gap, which is too narrow in such crystals, and leave out excitons, which lower a real edge and so take back much of that error, or reverse it. In our two tests, that gap lay 0.3 and 0.4 eV above the measured edge of absorption.", "Coordinates of k are in the reciprocal axes of the conventional cell.", "The remaining notes are on the crystal's structure and ground state.", "In a crystal of molecules, the gap in r²SCAN+rVV10 was typically 35 to 45% narrower than by G₀W₀ in our tests."], "structure": {"cell": {"a": 7.981, "b": 8.833, "c": 11.183, "alpha": 106.33, "beta": 103.83, "gamma": 103.99}, "sites": [["C", "2i", 0.0058, 0.219, 0.0988], ["C", "2i", 0.0154, 0.0846, 0.7502], ["C", "2i", 0.0239, 0.8328, 0.0361], ["C", "2i", 0.1109, 0.1516, 0.8974], ["C", "2i", 0.1462, 0.7769, 0.8612], ["C", "2i", 0.1885, 0.9406, 0.2703], ["C", "2i", 0.1948, 0.881, 0.131], ["C", "2i", 0.2097, 0.3977, 0.5413], ["C", "2i", 0.2637, 0.8406, 0.3497], ["C", "2i", 0.3187, 0.8185, 0.9545], ["C", "2i", 0.3446, 0.8701, 0.0893], ["C", "2i", 0.4311, 0.4532, 0.7859], ["H", "2i", 0.0334, 0.9652, 0.7052], ["H", "2i", 0.0762, 0.1714, 0.7071], ["H", "2i", 0.1391, 0.2495, 0.1701], ["H", "2i", 0.1107, 0.4194, 0.5909], ["H", "2i", 0.1875, 0.4339, 0.455], ["H", "2i", 0.2037, 0.2673, 0.5107], ["H", "2i", 0.2416, 0.7297, 0.7171], ["H", "2i", 0.3116, 0.4656, 0.8139], ["H", "2i", 0.3992, 0.1492, 0.3184], ["H", "2i", 0.4087, 0.8647, 0.3646], ["H", "2i", 0.4344, 0.8134, 0.9209], ["H", "2i", 0.4277, 0.3235, 0.7552], ["H", "2i", 0.4044, 0.1199, 0.8657], ["H", "2i", 0.4433, 0.4678, 0.1328], ["O", "2i", 0.1243, 0.7348, 0.7318], ["O", "2i", 0.2763, 0.1897, 0.9515], ["O", "2i", 0.2902, 0.1112, 0.3426], ["O", "2i", 0.4285, 0.7013, 0.6978], ["O", "2i", 0.4909, 0.0901, 0.82], ["S", "2i", 0.4349, 0.5238, 0.6508], ["Cl", "2i", 0.1508, 0.6201, 0.2648], ["Cl", "2i", 0.2418, 0.9023, 0.5101]], "relaxed_in": "r²SCAN+rVV10", "starting_structure": "a measured one from the Crystallography Open Database"}, "values": {"refractive_index_at_long_wavelengths": 1.75, "electronic_permittivity": 3.07, "refractive_index_at_589_nm": 1.81, "refractive_index_at_589_nm_by_polarisation": {"at 11° from b": 1.65, "at 12° from a": 1.87, "at 34° from c": 1.89}, "birefringence_at_long_wavelengths": 0.194, "birefringence_at_589_nm": 0.232, "abbe_number": 15, "onset_of_direct_absorption_at_1_per_μm_eV": 3.13, "onset_above_band_gap_eV": 0.01, "onset_of_direct_absorption_at_10_per_μm_eV": 3.18, "direct_absorption_at_589_nm_per_μm": 0, "efficiency_of_an_ideal_solar_cell_0.5_μm_thick_by_direct_absorption_percent": 2.6}, "ground_state": {"method": "r²SCAN+rVV10", "program": "dft", "energy_above_hull_meV_per_atom": 225, "magnetic_order": "none"}, "notes_on_the_results": {"notes": ["Every transition is moved up by 0.79 eV, which makes the least direct gap 3.13 eV, as in HSE06. That is also its band gap, to within 0.02 eV.", "The transition across r²SCAN+rVV10's least direct gap, at the zone-boundary point k = (−0.5, 0.5, 0.5), is weak: its Kane energy 2|p|²/m is 0.42 eV, as a mean over polarisations. The first transition at that point whose mean Kane energy is 1 eV or more lies 2.71 eV higher. But absorption is strong just above that gap, so the transition across the least direct gap doesn't describe the edge.", "Some polarisation reaches 1 per μm at 3.13 eV, and at 5.19 eV all of them do, a spread of 2.06 eV. The first polarisation lies at 41° from a and the last at 41° from b, 25° apart. In between, the strongest absorption falls back to 0.02 per μm, at 3.68 eV.", "Up to 10 eV, the mean ε₂, smoothed by 0.1 eV, has 5 peaks, of which the lowest in energy and the most prominent are 1.0 at 3.3 eV, 1.5 at 4.0 eV, 1.9 at 4.3 eV and 2.2 at 6.2 eV.", "Sunlight (AM1.5G) offers 1.3 mA/cm² above the band gap of 3.12 eV, of which a film 500 nm thick on a mirror, with no reflection at its front, absorbs 1.0. With only the radiative loss of a perfect absorber with that gap, a film's efficiency would be 2.6%.", "The remaining notes are on the crystal's structure and ground state.", "Its volume ends 7% smaller than in the measured structure from which it began. The calculation leaves out thermal and zero-point expansion."]}, "run_times": {"this_property": ["HSE06 single point with band energies (68 atoms, 18 k-points, bands at 6 k-points): 46 s on 32 vCPUs (Intel Xeon).", "r²SCAN+rVV10 single point with independent-particle optics (68 atoms, 36 k-points, 278 bands, k·p interpolation between the k-points): 84 s on 16 vCPUs (Intel Xeon).", "r²SCAN+rVV10 single point with independent-particle optics (68 atoms, 36 k-points, 1 k-point for the optics, 89 empty bands): 47 s on 16 vCPUs (Intel Xeon).", "Together these used 59 vCPU-minutes."]}}